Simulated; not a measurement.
{"series": "on hydroxylated monoclinic ZrO₂(001), with 7.5 bridging OH per nm²: TiL₄ binds at O–H and loses L as HL", "what_changes": "the ligand L", "about": "These values are gathered from the members' own records, and the series may have further members that aren't given here. A pair of members is compared in the methods that have both. The methods disagree on it if two put it in opposite orders, each by more than any stated margin, and it's otherwise too close to tell if one is within that margin. Signs are counted likewise. A percentage is null where the mean size is within the margin. Agreement between methods doesn't show that they're right.", "quantities": [{"quantity": "the adsorption energy, in eV", "methods_and_checks": ["Plane-wave PAW DFT on slabs in VASP 6.6.1, with no zero-point terms. A learned potential proposed the structures, r²SCAN+rVV10 converged them, and any other method is a single point on those. This sort of step missed our check against measurements. Against 4 measured apparent activation energies, of silanes with silica's OH and of water with Al–CH₃, with zero-point terms added, r²SCAN+rVV10 was off by 0.27 eV on average (31% of their mean size), and too low in 2. On the same structures the error was 0.26 eV (30%) in HSE06-D3(BJ), 0.28 eV (33%) in rev-vdW-DF2, 0.48 eV (56%) in RPBE. Of 5 differences over 0.3 eV between those cases, r²SCAN+rVV10 had the right sign in 3, and was off by 0.45 eV (55%) on average. One reference was measured in supercritical CO₂, and one is our slope through two measured rates. No barrier of a metal precursor, or on a nitride, was checked. As a rough test of energies, one molecule's ligand exchanges in r²SCAN+rVV10 released this share of a whole cycle's measured heat, which includes the film's condensation: 72% for Al₂O₃. These checks, and any counts of repeated searches, are from calculations in our DFT code, another code. On our DFT code's structures for 81 cases, VASP's barriers and energies differed from that code's by a mean 0.016 eV in r²SCAN+rVV10 (1.4% of their mean size), by 0.009 eV or less in HSE06-D3(BJ) and RPBE (under 1%), and by 0.031 eV in rev-vdW-DF2 (3%). In the 38 quickest of 64 cases that were repeated whole, r²SCAN+rVV10's values differed by a median 0.013 eV (1%). But three of those searches ended with another path or site, and had values up to fourfold, or 1.5 eV, apart. RPBE has no dispersion term, so can put a state that dispersion binds, as it does a large adsorbed molecule, far too high. The methods' agreement is therefore also counted without it."], "members": [{"member": "Cl", "r²SCAN+rVV10": -2.15, "HSE06-D3(BJ)": -2.41, "rev-vdW-DF2": -1.79, "RPBE": -0.01}, {"member": "NMe₂", "note": "Its own record lists a doubt. Its largest rise ends at a product far above its lowest.", "r²SCAN+rVV10": -1.54, "HSE06-D3(BJ)": -1.62, "rev-vdW-DF2": -1.19, "RPBE": 1.84}], "agreement": {"margin": 0.03, "all methods but RPBE": {"on_each_member's_sign": {"agree": 2, "disagree": 0}, "on_each_pair's_order": {"agree": 1, "disagree": 0}}, "all methods": {"on_each_member's_sign": {"agree": 0, "disagree": 1, "too_close_to_tell": 1}, "on_each_pair's_order": {"agree": 1, "disagree": 0}}, "HSE06-D3(BJ) against r²SCAN+rVV10": {"on_each_member's_sign": {"agree": 2, "disagree": 0}, "on_each_pair's_order": {"agree": 1, "disagree": 0}, "mean_difference": -0.17, "mean_absolute_difference_as_percent_of_the_mean_size": 9.2, "mean_absolute_difference_in_changes_between_members_as_percent_of_their_mean_size": 29.5}, "rev-vdW-DF2 against r²SCAN+rVV10": {"on_each_member's_sign": {"agree": 2, "disagree": 0}, "on_each_pair's_order": {"agree": 1, "disagree": 0}, "mean_difference": 0.355, "mean_absolute_difference_as_percent_of_the_mean_size": 19.2, "mean_absolute_difference_in_changes_between_members_as_percent_of_their_mean_size": 1.6}, "RPBE against r²SCAN+rVV10": {"on_each_member's_sign": {"agree": 0, "disagree": 1, "too_close_to_tell": 1}, "on_each_pair's_order": {"agree": 1, "disagree": 0}, "mean_difference": 2.76, "mean_absolute_difference_as_percent_of_the_mean_size": 149.6, "mean_absolute_difference_in_changes_between_members_as_percent_of_their_mean_size": 203.3}}}, {"quantity": "the reaction energy, in eV", "methods_and_checks": ["Plane-wave PAW DFT on slabs in VASP 6.6.1, with no zero-point terms. A learned potential proposed the structures, r²SCAN+rVV10 converged them, and any other method is a single point on those. This sort of step missed our check against measurements. Against 4 measured apparent activation energies, of silanes with silica's OH and of water with Al–CH₃, with zero-point terms added, r²SCAN+rVV10 was off by 0.27 eV on average (31% of their mean size), and too low in 2. On the same structures the error was 0.26 eV (30%) in HSE06-D3(BJ), 0.28 eV (33%) in rev-vdW-DF2, 0.48 eV (56%) in RPBE. Of 5 differences over 0.3 eV between those cases, r²SCAN+rVV10 had the right sign in 3, and was off by 0.45 eV (55%) on average. One reference was measured in supercritical CO₂, and one is our slope through two measured rates. No barrier of a metal precursor, or on a nitride, was checked. As a rough test of energies, one molecule's ligand exchanges in r²SCAN+rVV10 released this share of a whole cycle's measured heat, which includes the film's condensation: 72% for Al₂O₃. These checks, and any counts of repeated searches, are from calculations in our DFT code, another code. On our DFT code's structures for 81 cases, VASP's barriers and energies differed from that code's by a mean 0.016 eV in r²SCAN+rVV10 (1.4% of their mean size), by 0.009 eV or less in HSE06-D3(BJ) and RPBE (under 1%), and by 0.031 eV in rev-vdW-DF2 (3%). In the 38 quickest of 64 cases that were repeated whole, r²SCAN+rVV10's values differed by a median 0.013 eV (1%). But three of those searches ended with another path or site, and had values up to fourfold, or 1.5 eV, apart. RPBE has no dispersion term, so can put a state that dispersion binds, as it does a large adsorbed molecule, far too high. The methods' agreement is therefore also counted without it."], "members": [{"member": "Cl", "r²SCAN+rVV10": -1.59, "HSE06-D3(BJ)": -1.86, "rev-vdW-DF2": -1.34, "RPBE": -0.1}, {"member": "NMe₂", "note": "Its own record lists a doubt. Its largest rise ends at a product far above its lowest.", "r²SCAN+rVV10": -2.18, "HSE06-D3(BJ)": -2.32, "rev-vdW-DF2": -1.82, "RPBE": 0.31}], "agreement": {"margin": 0.03, "all methods but RPBE": {"on_each_member's_sign": {"agree": 2, "disagree": 0}, "on_each_pair's_order": {"agree": 1, "disagree": 0}}, "all methods": {"on_each_member's_sign": {"agree": 1, "disagree": 1}, "on_each_pair's_order": {"agree": 0, "disagree": 1}}, "HSE06-D3(BJ) against r²SCAN+rVV10": {"on_each_member's_sign": {"agree": 2, "disagree": 0}, "on_each_pair's_order": {"agree": 1, "disagree": 0}, "mean_difference": -0.205, "mean_absolute_difference_as_percent_of_the_mean_size": 10.9, "mean_absolute_difference_in_changes_between_members_as_percent_of_their_mean_size": 22.0}, "rev-vdW-DF2 against r²SCAN+rVV10": {"on_each_member's_sign": {"agree": 2, "disagree": 0}, "on_each_pair's_order": {"agree": 1, "disagree": 0}, "mean_difference": 0.305, "mean_absolute_difference_as_percent_of_the_mean_size": 16.2, "mean_absolute_difference_in_changes_between_members_as_percent_of_their_mean_size": 18.6}, "RPBE against r²SCAN+rVV10": {"on_each_member's_sign": {"agree": 1, "disagree": 1}, "on_each_pair's_order": {"agree": 0, "disagree": 1}, "mean_difference": 1.99, "mean_absolute_difference_as_percent_of_the_mean_size": 105.6, "mean_absolute_difference_in_changes_between_members_as_percent_of_their_mean_size": 169.5}}}]}